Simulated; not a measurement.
{"formula": "Sr2Pd4Ga3Sb", "space_group": "P-4m2", "property": "Bader charges", "method": {"name": "r²SCAN, with Bader's analysis of the density", "program": "our DFT code", "known_error": "In our tests on over 100 crystals, our DFT code's and VASP's mean charges of an element differed by 0.01 e in the median, and by about 0.3 e at most, in perchlorates, where our DFT code's match a calculation with all the electrons."}, "notes": ["Sites are numbered by element in the order of the structure's list, and are given only where an element's atoms differ by 0.05 e or more.", "A Bader charge is not an oxidation state: in a salt it's usually smaller, and in an alloy it also counts how the atoms share the space.", "Our own script averages the atoms' charges, and gives any maximum of the density on a bond between two like atoms of a non-metal or metalloid to those atoms.", "Electrons between the atoms, as in an electride, count as an atom's unless the density has a maximum there.", "The values leave out spin–orbit coupling."], "values": {"mean_charges_e": {"Sr": 1.42, "Pd": -0.85, "Ga": 0.21, "Sb": -0.08}, "charges_of_unlike_sites_e": {"Pd1": -0.76, "Pd2": -0.76, "Pd3": -0.93}, "mean_basin_volumes_Å3": {"Sr": 18.6, "Pd": 23.3, "Ga": 17.5, "Sb": 24.9}}, "structure": {"cell": {"a": 4.502, "c": 10.253}, "sites": [["Sr", "2g", 0, 0.5, 0.2419], ["Pd", "1a", 0, 0, 0], ["Pd", "1b", 0.5, 0.5, 0], ["Pd", "2g", 0, 0.5, 0.6386], ["Ga", "1c", 0.5, 0.5, 0.5], ["Ga", "2g", 0, 0.5, 0.8853], ["Sb", "1d", 0, 0, 0.5]], "relaxed_in": "r²SCAN", "starting_structure": "a calculated one from the Alexandria database"}, "ground_state": {"method": "r²SCAN", "program": "our DFT code", "energy_above_hull_meV_per_atom": 99, "magnetic_order": "none"}, "run_times": {"this_property": ["Our DFT code, r²SCAN single point with Bader charges (10 atoms, 432 k-points): 35 s on 4 vCPUs (AMD EPYC)."]}}